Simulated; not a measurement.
{"material": "amorphous SiO₂/largely crystalline HfO₂ with an oxide layer of 75% Te and 25% Zr", "family": "dipole layers between amorphous silica and largely crystalline hafnia", "design": {"dopant": "Te", "codopant": "Zr", "share": 25}, "added_cations_1e14_per_cm2": {"Te": 5.44, "Zr": 1.81}, "method": "Learned potentials made this structure. NEP89 quenched the two films, and PET-MAD relaxed them, and then, with every mass set to 25 u, melted the middle of the stack at 5000 K, held it at 3200 K for 4.5 ps, cooled it to 1400 K in 9 ps and then to 100 K, and relaxed it. r²SCAN at 500 eV (PAW, Γ point, dipole correction) then relaxed it for up to 12 steps, towards 0.12 eV/Å. Atoms tagged 0 stayed where the potentials put them, and those tagged 2 moved as one body. The undoped stacks' and crystalline oxides' values were calculated beforehand in the DFT code, with the same PAW files. A threshold shift is the vacuum step of a blank, which is the same stack with a layer of HfO₂, less this stack's.", "check_against_measurements": "This method missed its check: for six elements, differences between mean shifts were 0.32 V off, where 0.25 was allowed and predicting no change gives 0.44. That supports a large change's direction, and not its size. The other quantities are unchecked. No measured shift was compared for Te. No measured shift was compared for Zr.", "limits": "There is no silicon channel, gate metal or fixed charge, and the layer was put at the interface by hand. The potentials have no explicit long-range electrostatics. PET-MAD's energies favour large dipoles more than r²SCAN's do, so it probably exaggerates differences between layers. The slab's free faces can set its gap. The melt's height is fixed by an assumed volume for each oxide, which the added thickness mostly repeats.", "note": "This is one small glass. Its step scatters from glass to glass by 0.6 to 1.2 V, depending on the layer, so only the mean of many is a prediction. A state's shares are as the DFT code divides it among the atoms, and another division would give other shares.", "zero_of_the_shifts": "The blank only adds HfO₂ to HfO₂, which should shift nothing, yet its vacuum step lies 0.26 ± 0.05 V from that of the stack with no layer, for an unknown cause. So the zero of these shifts is unsure by about that much, and those from the blank were mostly more negative than the measured ones.", "threshold_shift_of_all_cells_V": {"mean": -0.697, "standard_error": 0.067, "cells": 126, "mean_from_the_stack_with_no_layer": -0.439}, "r2SCAN": {"vacuum_step_hafnia_less_silica_eV": -0.632, "slab_gap_eV": 3.271, "highest_filled_state_shares": {"O": 0.81, "Si": 0.02, "Hf": 0.01, "Te": 0.15, "Zr": 0.0}, "lowest_empty_state_shares": {"O": 0.43, "Si": 0.0, "Hf": 0.04, "Te": 0.51, "Zr": 0.02}, "threshold_shift_V": -0.634, "largest_force_left_eV_per_angstrom": 0.084, "dopants": {"Te": {"effective_coordination_number": 3.28, "oxygen_bond_angstrom": 1.94, "share_of_its_oxygens_on_Si": 0.53, "share_of_its_oxygens_on_Hf": 0.32}, "Zr": {"effective_coordination_number": 4.95, "oxygen_bond_angstrom": 2.061, "share_of_its_oxygens_on_Si": 0.08, "share_of_its_oxygens_on_Hf": 0.83}}, "Si_O_Si_bridges": 40, "oxygens_on_one_Si": 16, "O_O_bonds": 0}, "structure_from_the_learned_potentials": {"cell_angstrom": [10.5, 10.5, 30.0], "elements": "O O Si O O O O O O Si Si O Si Si Si O O O Si O O O Si O O O Si Si O O Si O O O Si O Si O O Si O O O O O Si O Si O Si Si O O Si Si Si O O O O O Si O O O O Si Si O O O O Hf O O Hf Hf O O Hf O O O Hf O O O O O O O O O Hf O O O Hf Hf O O Hf O Hf O O Hf O Hf O Hf O O O Hf O Hf Hf O O O O O Hf Hf O Hf Hf Hf Hf O O O O O O Hf O O O O Hf O O O O O Te Te O Zr O Zr O O O O O O O Te Te O Te Te O O O", "tags": "011110111000001011111011111000010110111000100010011000110110111011010101211221211111222112112222112221111222212121111222221121121111112211222222111111111111111111111111", "positions_angstrom": [[4.499, 5.243, 8.158], [1.938, 3.16, 9.959], [5.771, 6.928, 14.682], [7.745, 3.064, 13.572], [2.511, 7.927, 11.699], [5.368, 9.921, 7.988], [9.356, 8.438, 14.686], [9.315, 0.12, 10.115], [0.162, 8.318, 10.629], [0.792, 3.009, 8.808], [7.914, 2.068, 6.534], [8.447, 5.785, 8.667], [2.76, 0.124, 5.794], [0.438, 2.083, 6.024], [7.818, 6.476, 10.05], [2.792, 8.955, 5.38], [8.523, 5.826, 11.365], [8.124, 8.126, 10.164], [1.053, 7.224, 11.45], [6.17, 6.268, 10.001], [9.0, 9.492, 12.381], [0.823, 3.657, 5.639], [3.422, 9.276, 11.388], [5.866, 1.066, 9.977], [0.63, 10.304, 13.772], [7.852, 2.271, 10.931], [2.248, 4.469, 10.907], [3.788, 9.513, 8.181], [1.086, 4.467, 8.089], [6.609, 2.054, 5.529], [2.963, 7.455, 6.211], [4.93, 9.134, 12.028], [4.731, 3.863, 5.904], [1.197, 9.174, 16.505], [5.078, 5.088, 9.681], [4.02, 1.155, 5.375], [5.592, 9.687, 13.424], [0.211, 6.841, 12.827], [2.747, 10.448, 12.334], [8.201, 5.135, 7.21], [9.337, 1.757, 5.781], [6.716, 5.608, 6.641], [10.202, 1.87, 11.959], [8.079, 3.522, 7.238], [2.84, 0.066, 7.413], [6.01, 0.874, 8.403], [3.796, 4.936, 10.698], [5.057, 2.26, 6.061], [9.622, 5.495, 6.44], [9.293, 1.673, 10.596], [6.27, 2.451, 10.712], [3.342, 8.028, 7.688], [1.396, 0.926, 5.333], [5.08, 5.308, 6.629], [9.597, 9.84, 13.903], [6.439, 2.105, 13.435], [7.493, 1.018, 7.725], [1.726, 3.906, 12.403], [6.322, 8.378, 14.098], [1.676, 6.366, 6.228], [1.335, 5.813, 10.674], [9.513, 1.966, 15.411], [9.891, 2.747, 9.554], [4.261, 6.503, 5.83], [3.467, 9.571, 9.802], [10.378, 1.268, 16.612], [0.707, 5.04, 6.577], [9.256, 9.13, 10.801], [0.707, 1.94, 7.606], [5.936, 3.715, 9.794], [5.08, 1.998, 7.674], [5.546, 2.54, 12.139], [9.079, 4.667, 23.128], [5.676, 10.162, 20.969], [2.582, 2.534, 17.604], [3.827, 2.08, 24.233], [7.327, 2.081, 24.235], [4.548, 7.044, 18.543], [5.576, 6.029, 24.608], [3.766, 0.728, 20.552], [1.973, 10.258, 21.076], [3.799, 4.633, 18.946], [7.466, 5.031, 19.014], [5.446, 8.753, 19.185], [0.323, 8.803, 22.852], [9.08, 3.225, 24.657], [3.827, 8.803, 22.849], [5.5, 7.435, 20.817], [9.062, 4.937, 21.033], [3.831, 6.081, 22.649], [7.374, 7.861, 19.1], [9.042, 2.202, 20.892], [7.321, 8.802, 22.85], [9.072, 9.915, 23.135], [7.325, 6.083, 22.649], [9.072, 0.781, 24.607], [2.067, 4.857, 20.976], [0.498, 6.349, 20.505], [5.575, 9.919, 23.138], [7.331, 3.552, 22.841], [2.076, 3.222, 24.651], [0.356, 1.031, 20.557], [0.13, 2.792, 14.478], [4.265, 5.891, 16.812], [2.268, 6.562, 17.233], [0.327, 6.083, 22.648], [5.58, 4.669, 23.126], [5.576, 0.784, 24.614], [0.324, 7.326, 24.238], [9.025, 10.194, 20.964], [3.825, 7.327, 24.238], [10.429, 7.577, 18.482], [9.071, 8.471, 24.662], [5.663, 4.892, 20.871], [7.094, 4.342, 15.199], [2.185, 7.32, 20.356], [7.326, 6.371, 20.549], [0.325, 2.08, 24.232], [2.075, 6.027, 24.604], [3.829, 3.551, 22.839], [2.075, 0.78, 24.605], [0.323, 0.832, 22.648], [7.333, 10.418, 18.84], [9.103, 3.671, 19.474], [7.322, 7.327, 24.239], [8.46, 2.996, 16.084], [1.94, 3.666, 19.187], [2.075, 9.914, 23.133], [7.229, 1.164, 20.535], [3.847, 6.222, 20.418], [2.261, 2.138, 20.431], [7.466, 2.528, 18.958], [0.221, 2.459, 19.038], [0.071, 10.323, 18.864], [3.833, 0.832, 22.65], [2.075, 8.47, 24.66], [5.815, 3.769, 19.07], [5.218, 1.454, 17.403], [7.322, 0.833, 22.651], [0.327, 3.552, 22.837], [5.572, 8.474, 24.667], [2.079, 4.666, 23.126], [9.076, 6.029, 24.606], [5.578, 3.227, 24.652], [5.553, 4.074, 17.011], [8.9, 0.658, 14.622], [3.345, 4.418, 15.755], [6.653, 0.332, 17.001], [10.319, 3.6, 12.805], [0.305, 4.953, 19.013], [3.95, 2.656, 16.106], [5.658, 2.66, 14.768], [9.055, 8.907, 19.397], [4.225, 7.051, 15.132], [6.366, 6.251, 16.084], [6.303, 5.708, 13.729], [4.477, 10.306, 14.42], [9.243, 7.463, 20.769], [2.471, 0.919, 15.465], [5.358, 2.147, 20.296], [2.497, 9.881, 14.224], [8.749, 6.852, 13.27], [8.913, 5.414, 14.499], [0.672, 7.323, 16.746], [1.402, 0.491, 17.398], [6.605, 0.471, 13.285], [5.813, 9.188, 17.109], [3.885, 9.997, 19.05]]}, "structure_after_r2SCAN": {"cell_angstrom": [10.5, 10.5, 30.0], "elements": "O O Si O O O O O O Si Si O Si Si Si O O O Si O O O Si O O O Si Si O O Si O O O Si O Si O O Si O O O O O Si O Si O Si Si O O Si Si Si O O O O O Si O O O O Si Si O O O O Hf O O Hf Hf O O Hf O O O Hf O O O O O O O O O Hf O O O Hf Hf O O Hf O Hf O O Hf O Hf O Hf O O O Hf O Hf Hf O O O O O Hf Hf O Hf Hf Hf Hf O O O O O O Hf O O O O Hf O O O O O Te Te O Zr O Zr O O O O O O O Te Te O Te Te O O O", "tags": "011110111000001011111011111000010110111000100010011000110110111011010101211221211111222112112222112221111222212121111222221121121111112211222222111111111111111111111111", "positions_angstrom": [[4.499, 5.243, 8.158], [1.987, 3.098, 9.906], [5.914, 6.677, 14.549], [7.962, 2.846, 13.504], [2.574, 7.846, 11.63], [5.368, 9.921, 7.988], [9.446, 8.268, 14.666], [9.401, 0.011, 10.065], [0.221, 8.18, 10.536], [0.792, 3.009, 8.808], [7.914, 2.068, 6.534], [8.447, 5.785, 8.667], [2.76, 0.124, 5.794], [0.438, 2.083, 6.024], [7.84, 6.428, 10.063], [2.792, 8.955, 5.38], [8.586, 5.745, 11.328], [8.15, 8.067, 10.152], [1.126, 7.124, 11.387], [6.192, 6.222, 10.017], [9.126, 9.321, 12.34], [0.823, 3.657, 5.639], [3.497, 9.185, 11.344], [5.846, 1.046, 9.971], [0.776, 10.039, 13.718], [7.91, 2.125, 10.888], [2.317, 4.365, 10.9], [3.788, 9.513, 8.181], [1.086, 4.467, 8.089], [6.609, 2.054, 5.529], [2.963, 7.455, 6.211], [5.013, 8.98, 11.926], [4.731, 3.863, 5.904], [1.396, 8.868, 16.402], [5.122, 5.032, 9.672], [4.02, 1.155, 5.375], [5.73, 9.491, 13.315], [0.312, 6.74, 12.775], [2.883, 10.356, 12.319], [8.201, 5.135, 7.21], [9.337, 1.757, 5.781], [6.716, 5.608, 6.641], [10.296, 1.71, 11.907], [8.079, 3.522, 7.238], [2.84, 0.066, 7.413], [6.01, 0.874, 8.403], [3.867, 4.826, 10.705], [5.057, 2.26, 6.061], [9.622, 5.495, 6.44], [9.363, 1.558, 10.563], [6.338, 2.405, 10.702], [3.342, 8.028, 7.688], [1.396, 0.926, 5.333], [5.08, 5.308, 6.629], [9.732, 9.644, 13.855], [6.645, 1.895, 13.362], [7.493, 1.018, 7.725], [1.801, 3.768, 12.367], [6.422, 8.139, 13.943], [1.676, 6.366, 6.228], [1.416, 5.707, 10.639], [9.684, 1.757, 15.337], [9.914, 2.712, 9.57], [4.261, 6.503, 5.83], [3.472, 9.563, 9.783], [10.543, 0.956, 16.477], [0.707, 5.04, 6.577], [9.336, 9.021, 10.75], [0.707, 1.94, 7.606], [6.02, 3.676, 9.78], [5.08, 1.998, 7.674], [5.688, 2.461, 12.159], [9.285, 4.261, 22.964], [5.884, 9.769, 20.796], [2.835, 2.206, 17.491], [4.034, 1.674, 24.069], [7.534, 1.675, 24.071], [4.708, 6.707, 18.392], [5.783, 5.623, 24.444], [3.972, 0.356, 20.392], [2.174, 9.876, 20.905], [4.005, 4.286, 18.791], [7.671, 4.654, 18.853], [5.626, 8.39, 19.027], [0.53, 8.397, 22.688], [9.286, 2.819, 24.493], [4.033, 8.397, 22.685], [5.692, 7.052, 20.657], [9.275, 4.543, 20.865], [4.037, 5.675, 22.486], [7.553, 7.491, 18.949], [9.255, 1.817, 20.724], [7.528, 8.396, 22.686], [9.278, 9.509, 22.971], [7.531, 5.677, 22.486], [9.279, 0.375, 24.444], [2.268, 4.464, 20.82], [0.69, 5.953, 20.358], [5.781, 9.513, 22.974], [7.538, 3.146, 22.678], [2.282, 2.816, 24.487], [0.575, 0.658, 20.421], [0.285, 2.596, 14.406], [4.44, 5.578, 16.668], [2.441, 6.235, 17.081], [0.534, 5.677, 22.484], [5.786, 4.263, 22.962], [5.782, 0.378, 24.45], [0.53, 6.92, 24.074], [9.233, 9.796, 20.804], [4.032, 6.921, 24.074], [10.62, 7.212, 18.304], [9.278, 8.065, 24.498], [5.87, 4.498, 20.704], [7.258, 4.121, 15.16], [2.372, 6.928, 20.223], [7.516, 5.982, 20.386], [0.532, 1.674, 24.068], [2.281, 5.621, 24.44], [4.036, 3.145, 22.676], [2.282, 0.374, 24.441], [0.53, 0.426, 22.484], [7.559, 10.067, 18.681], [9.31, 3.286, 19.303], [7.528, 6.921, 24.075], [8.668, 2.797, 16.045], [2.152, 3.306, 19.041], [2.281, 9.508, 22.969], [7.434, 0.79, 20.393], [4.043, 5.844, 20.271], [2.47, 1.759, 20.272], [7.667, 2.148, 18.811], [0.448, 2.071, 18.881], [0.246, 9.967, 18.697], [4.039, 0.426, 22.487], [2.281, 8.064, 24.497], [6.011, 3.384, 18.902], [5.433, 1.212, 17.344], [7.529, 0.427, 22.487], [0.534, 3.146, 22.674], [5.779, 8.068, 24.503], [2.285, 4.26, 22.962], [9.282, 5.623, 24.442], [5.784, 2.821, 24.489], [5.793, 3.84, 16.862], [9.036, 0.486, 14.521], [3.548, 4.072, 15.612], [6.834, 0.065, 16.898], [10.404, 3.422, 12.768], [0.511, 4.58, 18.846], [4.108, 2.299, 15.949], [5.922, 2.373, 14.744], [9.239, 8.513, 19.239], [4.366, 6.749, 14.99], [6.538, 6.051, 15.965], [6.471, 5.433, 13.638], [4.656, 10.114, 14.349], [9.433, 7.07, 20.602], [2.614, 0.713, 15.311], [5.568, 1.764, 20.156], [2.659, 9.687, 14.147], [8.882, 6.685, 13.248], [9.099, 5.231, 14.434], [0.869, 7.007, 16.585], [1.521, 0.156, 17.312], [6.752, 0.265, 13.122], [5.984, 8.938, 16.968], [4.073, 9.635, 18.885]]}, "run_times": ["melt and quench of 2 cells with the learned potential PET-MAD, 64 runs (168 atoms): 2,189 to 7,628 s each on 4 vCPUs (AMD EPYC, Intel Xeon).", "r²SCAN relaxation, 128 runs (168 atoms): 124 to 956 s each on 16 vCPUs (AMD EPYC, Intel Xeon).", "HSE06 single point, 3 runs (168 atoms): 392 to 545 s each on 16 vCPUs (AMD EPYC)."]}